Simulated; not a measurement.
{"defect": "a vacancy of O", "place": "4.1 Å from the electrode's outer plane at interface 1, in the amorphous ZrO₂", "stack": "amorphous ZrO₂ between TiN(001) electrodes with 5.2 more O per nm²", "series": ["A vacancy of O, in a stack of amorphous ZrO₂ between TiN(001) electrodes with 5.2 more O per nm², by its depth"], "model": "The clean cell has 298 atoms and an area of 116 Å², with sides of 10.8 and 10.8 Å. It repeats the electrode and the oxide with no vacuum, so it's a shorted capacitor with two interfaces, whose outer planes of metal are 19.7 Å apart. The electrode is 5 atomic planes of rock-salt TiN(001). It has r²SCAN's lattice. The oxide has 6 O atoms beyond its formula for each interface. So thin a glass lies partly in layers along the electrodes. The learned potential PET-MAD melted the oxide and cooled it over 19 ps to its bulk's density, with springs that kept the electrode whole and the layers from mixing. r²SCAN took the lowest of 3 such stacks, tried 28 local disturbances on it (none of the last round lowered it by over 0.06 eV), and relaxed its atoms and period. It is one model, and a real interface has many structures. A barrier comes from a straight line through the oxide's inner potentials, extended towards the metal, though in a glass they can bend. ", "method": "Plane-wave PAW DFT in our DFT code, with waves that fade out about a cutoff of 510 eV and end at 561, a shifted 2×2×1 k-mesh and 0.2 eV of Gaussian smearing, extrapolated to none. The meta-GGA r²SCAN and the screened hybrid HSE06 each relaxed all the atoms, and the meta-GGA LAK is a single point on r²SCAN's structures. Each functional's last run had a search for lower electronic states, and a free spin unless a note says otherwise. A hybrid gives the oxide the widest gap of these, and is the least suited to the metal. The learned potential PET-MAD relaxed 9 starts at this site. r²SCAN relaxed 1 of the resulting forms and the unrelaxed site, and then the lowest with its ions moved as for a higher and a lower charge. HSE06 began from r²SCAN's lowest, from any near rival of another charge, from the unrelaxed site, and with those moves if a level lay near the Fermi level. Before r²SCAN's lowest form was chosen, another learned potential relaxed 64 distortions of the best so far, and r²SCAN relaxed 1 of the new forms that it gave. The lattice is the clean stack's. Every formation energy includes r²SCAN's step to a 4×4×1 mesh, which is +0.13 eV. The oxide's band edges are its bulk's in the same functional, lined up by the potential at its inner atoms. A glass's lie in the tails of its bands. The cell is neutral, so any charge on the defect comes from the electrodes, whose Fermi level sets it. Every value is for this cell's 8.6 × 10¹³ defects per cm², with no correction to a lone defect. Inside the oxide that density favours smaller charges, lowers a positive defect's levels and raises a negative one's. No value has vibrations or temperature.", "known_errors": "Against 10 measured barriers for electrons, in stacks with stoichiometric interfaces, HSE06 was 1.34 eV off on average (42% of their size), mostly too low. That failed our check, as it did no better between like cases than predicting no change. Against 8 measured barriers for electrons, in stacks with oxidised interfaces, HSE06 was 0.80 eV off on average (25% of their size), mostly too low. That failed our check, as it did no better between like cases than predicting no change. A defect's shift of the barrier had the measured sign in 9 of 9 cases in HSE06, as a median over sites, though 7 of those medians were under 0.1 eV. No formation energy or size of a shift was checked. Where this model's barriers differ from a real gate's, a defect inside the oxide can take another charge there, and its energy differs by about its charge times that. In r²SCAN, doubling the cell's area (at one k-point) lowered the formation energies of charged defects inside the oxide by 0.07 to 0.21 eV in HfO₂ (four cases, averaging 3.5% of their mean size) and by 0.4 to 0.5 eV in SiO₂ (three, 23%). It moved two in amorphous Al₂O₃ by −0.1 and +0.7 eV, the second of which had rebuilt the small cell's glass, and two at an interface by up to 0.06 eV. A harder search, from other random starts, agreed within 0.02 eV in 22 of 23 sampled cases, and lowered one O vacancy in a glass by 1.4 eV (23%). Both used only PET-MAD. Further starts from another learned potential lowered 5 of 50 cases by over 0.1 eV, by a median of 0.4 eV (19%) and up to 4.8, and the method says whether this case had those. No search annealed, so a lower form can still be missed, above all in a glass.", "notes": ["It's only metastable here: a relaxation in which the vacancy hopped or its surroundings rebonded gave a lower formation energy, of about 4.70 eV in HSE06 and about 3.29 eV in r²SCAN.", "In HSE06 and r²SCAN the bonding also changed over 5 Å from the defect (10 bonds), which is particular to this model, and the bands' shifts include that dipole."], "conventions": "A formation energy exchanges atoms with O₂ molecules. Edges and peaks count from the Fermi level, and the near atoms' places from the defect, with z rising through the oxide from interface 1 to 2. The barrier runs from the Fermi level to the oxide's conduction edge, and HSE06's is for its own relaxed stack. The bands' shift fades towards a far electrode because the two are shorted. The barrier's shift follows that of the bands back to the nearer interface, and a positive one raises the electrode's effective work function. A peak is one in the density of Kohn–Sham states on the oxide's atoms near the defect, between −5 and +2.8 eV, and isn't a charge transition level. An orbital of both spins that lay wholly on those atoms would count as two states. The energy of moving this site's O atom elsewhere is the vacancy's formation energy plus that of the O in its new place, in a separate cell with r²SCAN's structure, so the two don't interact. A negative scavenging energy means that the electrode's interior would take it. An O that is added at the interface often takes another's site and pushes that one along it or into the oxide, so its energy depends on this model's structure.", "the_site_in_the_clean_stack_in_r²SCAN": [{"atom": "O176", "bonds_angstrom": ["Zr 2.06", "Zr 2.07", "Zr 2.24"], "bader_charge": -1.32}], "formation_energy_eV": {"HSE06": 4.77, "LAK": 4.73, "r²SCAN": 4.74}, "scavenging_energies_eV": {"on an inner site of the electrode's N, which is pushed towards the interface or into it": {"HSE06": 4.6, "LAK": 4.77, "r²SCAN": 4.55}, "in a vacancy of N that the electrode already has": {"HSE06": 0.44, "LAK": 0.11, "r²SCAN": 0.0}}, "moving_its_O_to_the_nearer_interface_eV": {"HSE06": 3.65, "LAK": 3.75, "r²SCAN": 3.6}, "electron_barrier_of_the_clean_interface_eV": {"HSE06": 2.0, "LAK": 1.77, "r²SCAN": 1.78}, "shift_of_that_barrier_eV": {"HSE06": -0.18, "LAK": -0.26, "r²SCAN": -0.25}, "agreement_of_the_functionals": {"formation_energy": "the same sign in all, with a spread of 0.04 eV, or 1% of its mean size", "shift_of_the_barrier": "the same sign in all, with a spread of 0.08 eV, or 35% of its mean size"}, "relaxed_structure": {"HSE06": {"bonds_angstrom": {"Zr221": {"O144": 1.98, "O143": 1.98, "O174": 2.0, "O290": 2.02, "O279": 2.15}, "Zr258": {"O291": 2.05, "O223": 2.05, "O202": 2.11, "O287": 2.13, "O289": 2.15, "N122": 2.4}, "Zr170": {"O283": 1.93, "O234": 2.01, "O202": 2.2, "O163": 2.25, "O288": 2.28, "O211": 2.3}}, "distances_across_the_vacancy_angstrom": {"Zr258–Zr170": {"now": 3.83, "clean": 3.4}, "Zr221–Zr258": {"now": 4.31, "clean": 3.76}, "Zr221–Zr170": {"now": 4.53, "clean": 3.83}}, "new_bonds_between_host_atoms_angstrom": {"Zr140–O268": 2.28, "Zr162–O198": 2.28, "O168–Zr187": 2.38, "Zr171–O196": 2.56, "O209–Zr231": 2.45}, "broken_bonds_angstrom": {"Zr140–O160": 3.15, "O163–Zr275": 2.84, "O165–Zr187": 3.05, "Zr171–O222": 2.93, "Zr183–O259": 2.87, "Zr195–O283": 3.08, "O234–Zr275": 3.31}, "largest_move_of_a_host_atom_angstrom": {"within 5 Å": 0.67, "beyond": 0.61}, "near_atoms_angstrom": {"O283": [1.64, 0.56, 1.32], "Zr258": [-1.32, 1.01, -1.66], "O202": [0.76, 1.21, -1.99], "Zr221": [-0.73, -1.6, 1.72], "O223": [-1.55, 1.96, 0.15], "Zr170": [2.31, 0.95, -0.45], "O143": [1.14, -1.95, 1.16], "O287": [-1.02, -1.05, -2.09], "O144": [-2.35, -0.46, 1.82], "O211": [1.21, 2.84, 0.27], "O154": [1.27, -2.25, -1.9], "O279": [-1.51, -2.94, 0.22], "O174": [-0.36, -0.6, 3.41], "O163": [3.39, -0.91, 0.22], "Zr203": [-0.58, -3.12, -1.57], "Zr220": [-0.46, 3.21, 1.66], "Zr228": [2.66, -0.97, 2.33], "O289": [-3.37, 0.59, -2.13], "O291": [-1.67, 2.96, -2.19], "O288": [3.51, -0.07, -2.1], "O234": [3.7, 2.26, 0.16], "O290": [-0.74, -3.43, 2.57], "N122": [-1.26, 0.97, -4.05]}}, "r²SCAN": {"bonds_angstrom": {"Zr221": {"O174": 2.0, "O144": 2.01, "O143": 2.06, "O223": 2.11, "O283": 2.25, "O279": 2.32}, "Zr258": {"O223": 1.96, "O287": 2.04, "O291": 2.07, "O202": 2.16, "O289": 2.17, "N122": 2.41}, "Zr170": {"O283": 2.0, "O234": 2.1, "O211": 2.17, "O202": 2.19, "O163": 2.24, "O288": 2.27}}, "distances_across_the_vacancy_angstrom": {"Zr258–Zr170": {"now": 3.81, "clean": 3.41}, "Zr221–Zr258": {"now": 3.53, "clean": 3.71}, "Zr221–Zr170": {"now": 3.79, "clean": 3.86}}, "new_bonds_between_host_atoms_angstrom": {"N112–Zr275": 2.85, "Zr140–O268": 2.24, "O182–Zr220": 2.4, "Zr206–O290": 2.75, "Zr218–O234": 2.57, "Zr221–O223": 2.11, "Zr221–O283": 2.25}, "broken_bonds_angstrom": {"Zr133–O284": 3.4, "Zr140–O160": 3.03, "Zr148–O223": 3.49, "O163–Zr275": 2.91, "Zr195–O283": 3.43, "Zr220–O223": 2.87, "Zr221–O290": 3.01}, "largest_move_of_a_host_atom_angstrom": {"within 5 Å": 1.31, "beyond": 0.52}}}, "other_minima_without_the_electronic_search": {"HSE06": [{"eV_higher": 0.08}], "r²SCAN": [{"eV_higher": 0.03}]}, "electrons": {"HSE06": {"oxide_edges_nearest_the_defect_in_the_clean_stack_eV": {"valence": -3.08, "conduction": 1.98}, "those_edges_as_the_layer_of_defects_shifts_them_eV": {"valence": -3.37, "conduction": 1.69}, "peaks_that_it_adds_in_that_gap": [{"eV": 1.51, "state": "empty", "states_on_the_near_atoms": 0.8, "mostly_on": ["Zr221", "Zr258", "O287"]}], "bader_electrons_gained_by_the_electrode": 0.7, "bader_charges": {"Zr221": 2.65, "Zr258": 2.66, "Zr170": 2.67}, "their_changes_from_the_clean_stack": {"Zr221": -0.07, "Zr258": -0.05, "Zr170": -0.06}, "spin_on_the_near_atoms_muB": 0.0, "shift_of_the_oxide's_bands_eV_by_distance_from_that_interface": {"5 Å": -0.29, "8 Å": -0.19, "11 Å": -0.09, "13 Å": -0.11, "16 Å": -0.13}}, "LAK": {"oxide_edges_nearest_the_defect_in_the_clean_stack_eV": {"valence": -2.34, "conduction": 1.75}, "those_edges_as_the_layer_of_defects_shifts_them_eV": {"valence": -2.63, "conduction": 1.47}, "peaks_that_it_adds_in_that_gap": "none found", "bader_electrons_gained_by_the_electrode": 0.71, "bader_charges": {"Zr221": 2.68, "Zr258": 2.65, "Zr170": 2.68}, "their_changes_from_the_clean_stack": {"Zr221": -0.03, "Zr258": -0.05, "Zr170": -0.03}, "spin_on_the_near_atoms_muB": 0.0, "shift_of_the_oxide's_bands_eV_by_distance_from_that_interface": {"5 Å": -0.28, "8 Å": -0.21, "11 Å": -0.13, "13 Å": -0.09, "16 Å": -0.1}}, "r²SCAN": {"oxide_edges_nearest_the_defect_in_the_clean_stack_eV": {"valence": -2.23, "conduction": 1.76}, "those_edges_as_the_layer_of_defects_shifts_them_eV": {"valence": -2.52, "conduction": 1.48}, "peaks_that_it_adds_in_that_gap": "none found", "bader_electrons_gained_by_the_electrode": 0.69, "bader_charges": {"Zr221": 2.65, "Zr258": 2.61, "Zr170": 2.65}, "their_changes_from_the_clean_stack": {"Zr221": -0.02, "Zr258": -0.06, "Zr170": -0.03}, "spin_on_the_near_atoms_muB": 0.0, "shift_of_the_oxide's_bands_eV_by_distance_from_that_interface": {"5 Å": -0.28, "8 Å": -0.21, "11 Å": -0.12, "13 Å": -0.09, "16 Å": -0.1}}}, "in_a_second_code": {"about": "r²SCAN single points in VASP at 600 eV, on the same structures and 2×2×1 mesh, with and without spin, and with its own molecules' energies and our DFT code's step to the denser mesh.", "formation_energy_eV": 4.77, "shift_of_the_barrier_eV": -0.26}, "run_times": ["search of the defect's forms with the learned potential PET-MAD, 5 runs (297 to 299 atoms): 159 to 837 s each on 16 vCPUs (AMD EPYC, Intel Xeon).", "relaxation with r²SCAN in our DFT code, 20 runs (297 to 299 atoms): 122 to 989 s each on 16 vCPUs (AMD EPYC, Intel Xeon).", "single point with r²SCAN in our DFT code, 13 runs (297 to 299 atoms): 235 to 1,132 s each on 32 vCPUs (AMD EPYC, Intel Xeon).", "relaxation with r²SCAN in our DFT code, 5 runs (297 atoms): 570 to 1,224 s each on 32 vCPUs (AMD EPYC, Intel Xeon).", "relaxations with a learned potential, and not DFT, 5 runs (297 to 299 atoms): 11 to 14 s each on one shared H100.", "single point with HSE06 in our DFT code, 7 runs (297 to 299 atoms): 163 to 221 s each on one H200.", "relaxation with HSE06 in our DFT code, 5 runs (297 to 298 atoms): 37 to 172 s each on one H200.", "single point with LAK in our DFT code, 7 runs (297 to 299 atoms): 547 to 1,607 s each on 32 vCPUs (AMD EPYC, Intel Xeon).", "survey of an interstitial's places with the learned potential PET-MAD, 2 runs (299 atoms): 189 to 233 s each on 16 vCPUs (AMD EPYC).", "single point with PBEsol in our DFT code, 5 runs (297 to 299 atoms): 417 to 1,235 s each on 32 vCPUs (AMD EPYC, Intel Xeon)."]}